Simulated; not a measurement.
{"formula": "Ba2ThS6", "space_group": "P4_2/nmc", "property": "spin–orbit splittings at the band edges", "method": {"name": "r²SCAN with spin–orbit coupling", "program": "dft", "known_error": "In our tests on 11 semiconductors with no atom heavier than tellurium, r²SCAN's split-off energies were typically 5% under the measured ones (in Carrier and Wei, arXiv:cond-mat/0403409), while its gaps are usually too narrow, and its spin splittings have had only one test against measurement (Sakano et al., arXiv:1205.3005)."}, "notes": ["The bands, and so the gap, were made self-consistent with spin–orbit coupling, with no atom moved.", "The crystal has an inversion, which with time reversal keeps every level twofold, so no band's spins are split.", "Coordinates of k are in the reciprocal axes of the conventional cell.", "The remaining notes are on the crystal's structure and ground state.", "The gap in r²SCAN+rVV10 is typically 20 to 30% too narrow, by our tests."], "structure": {"origin_choice": 2, "cell": {"a": 5.499, "c": 16.002}, "sites": [["Ba", "4c", 0.75, 0.25, 0.1132], ["Th", "2a", 0.75, 0.25, 0.75], ["S", "4d", 0.25, 0.25, 0.2233], ["S", "8g", 0.25, 0.5599, 0.4185]], "relaxed_in": "r²SCAN+rVV10", "starting_structure": "a measured one from the Crystallography Open Database"}, "values": {"r²SCAN_gap_without_the_coupling_eV": 1.54, "r²SCAN_gap_with_the_coupling_eV": 1.54, "valence_top_at": "near k = (0.42, 0, 0.5)", "conduction_bottom_at": "X", "valence_spin_splitting_meV": 0, "valence_spin_splitting_coefficient_α_eV_Å": 0, "conduction_spin_splitting_meV": 0, "conduction_spin_splitting_coefficient_α_eV_Å": 0}, "measured": ["Measured: band gap 2.46 eV (optical measurement)."], "ground_state": {"method": "r²SCAN+rVV10", "program": "dft", "energy_above_hull_meV_per_atom": 0, "magnetic_order": "none"}, "notes_on_the_results": {"notes": ["Without the coupling, neither edge is a threefold level that lies clear of the other bands, so no split-off energy is given."]}, "run_times": {"this_property": ["r²SCAN single point, 2 runs (18 atoms): 7 s (18 k-points) and 14 s (100 k-points) on 4 vCPUs (AMD EPYC).", "r²SCAN single point with band energies, 2 runs (18 atoms, 18 k-points, bands at 26 k-points): 8 to 9 s each on 16 vCPUs (AMD EPYC).", "r²SCAN single point with band energies (18 atoms, 18 k-points, bands at 18 k-points): 13 s on 4 vCPUs (AMD EPYC).", "r²SCAN+SOC single point with band energies (18 atoms, 18 k-points, with a search for the band edges over many further k-points): 21 s on 16 vCPUs (AMD EPYC).", "Together these used 12 vCPU-minutes."]}}